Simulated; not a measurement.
{"material": "amorphous Zr₅₄Al₂₃Sc₂₃ oxide", "nominal_atomic_percent": {"Al": 8.3, "O": 63.9, "Sc": 8.3, "Zr": 19.49}, "how_its_cells_were_made": "The learned potential PET-MAD-S 1.6 cooled 6 melts of about 97 atoms (starting temperature 3500 to 4300 K) at 77 to 96 K/ps, with its pressure corrected to DFT's, to 45% of their starting temperature, and then to 300 K in a few ps. VASP, in r²SCAN+rVV10 without spin, then relaxed each glass's atoms and volume at 0 K. Springs kept the hot anions from pairing. So fast a quench leaves more disorder than a real glass has, and the composition may really crystallise or unmix.", "cells": 6, "density": {"method": "The volume that VASP's r²SCAN+rVV10 gave after the learned potential's quench.", "known_error": "It was 4% from the measured density (root mean square) in 45 oxide glasses and dense films.", "g_per_cm3": 4.78}, "thermal_conductivity": {"method": "Calculated by the harmonic theory of Allen and Feldman, in r²SCAN+rVV10 without spin, by our plane-wave PAW DFT code. That relaxed each cell's atoms again at its volume, to 0.003 eV/Å, and found its force constants by perturbation theory, at 500 eV and Γ. They were interpolated to 4×4×4 wavevectors, with the long-ranged forces of the Born charges. A mode's diffusivity sums its couplings to the others by the heat flux, and we gave that sum's delta function a Gaussian's standard deviation of 1.2 to 1.3 meV, which is four spacings of the lower half of the modes. The modes have Bose–Einstein statistics, and the structure is frozen at every temperature. Anharmonicity, the long free paths of sound waves, any electrons' heat and a film's interfaces are left out.", "known_error": "It usually reads low, and it failed its check on films. For about 55 bulk oxide glasses at room temperature, it gave a median 0.8 of the measured value, and 0.65 to 1.1 for eight in ten. About a quarter of those were measured as diffusivities, which we multiplied by our own heat capacities. For 19 oxide and nitride films the median was 0.8 too, but that range was 0.5 to 1.6, and it predicted the changes between one laboratory's films no better than assuming none. In–Zn and In–Ga–Zn oxides read 0.45 to 0.75, and no oxide of Hf or Zr could be checked. Other temperatures are nearly unchecked, and the cold values can be much lower still, as Si₃N₄'s was at 100 K.", "numerical_tests": "In tests on three to fourteen oxide cells each, other k-points, a higher cutoff or HSE06 moved the value at 300 K by under 2%. Twice the atoms moved Al₂O₃'s by 2%, and SiO₂'s by −1 ± 8%. VASP's force constants, with our own sum, agreed within 3% in two cells.", "cautions": ["Some of these results are doubtful; see the notes after them."], "at_300_k_w_per_m_k": 1.13, "its_standard_error_over_the_cells": 0.02, "by_cell_at_300_k_w_per_m_k": {"1": 1.09, "2": 1.19, "3": 1.08, "4": 1.1, "5": 1.14, "6": 1.17}, "thermal_diffusivity_at_300_k_mm2_per_s": 0.439, "by_temperature_w_per_m_k": {"100 K": 0.503, "150 K": 0.742, "200 K": 0.916, "250 K": 1.04, "300 K": 1.13, "400 K": 1.24, "500 K": 1.3, "600 K": 1.33}, "notes_on_the_results": {"cautions": ["In cell 6, the Bragg reflections are near or over our limit for a glass, so there may be some crystalline order."]}}, "minimum_thermal_conductivity": {"method": "Cahill and Pohl's formula, for comparison, with the speeds of sound from Voigt's averages of VASP's r²SCAN+rVV10 elastic constants. For those a learned potential proposed how the ions follow a strain.", "known_error": "For about 75 oxides and nitrides, the value at 300 K was a median 1.0 times the measured one, and 0.7 to 1.6 for eight in ten. Such cells' Young's moduli average about a fifth under the measured ones, so the speeds are probably a tenth low.", "longitudinal_and_transverse_speeds_km_per_s": [6.38, 3.44], "at_300_k_w_per_m_k": 1.2, "at_high_temperature_w_per_m_k": 1.4}, "thermodynamics": {"method": "Our harmonic sums over the same r²SCAN+rVV10 modes of our DFT code, at constant volume.", "known_error": "They weren't checked against measurements. They leave out anharmonicity, expansion, the glass transition and the configurational entropy.", "heat_capacity_j_per_g_k": {"100 K": 0.188, "150 K": 0.311, "200 K": 0.409, "250 K": 0.483, "300 K": 0.537, "400 K": 0.607, "500 K": 0.646, "600 K": 0.67}, "vibrational_entropy_at_300_k_j_per_k_and_mole_of_atoms": 17.1, "zero_point_energy_mev_per_atom": 73.3}, "vibrations": {"method": "Our sums over the same harmonic r²SCAN+rVV10 modes and Allen–Feldman diffusivities of our DFT code, with the cells pooled. A participation ratio is 1 where all atoms share a mode's energy equally.", "known_error": "They weren't checked against measurements. In four cells of various glasses, VASP's wavenumbers agreed within about 5 cm⁻¹ (root mean square). So small a cell describes the lowest band poorly, and overstates a localised mode's participation ratio.", "columns": ["per cent of the modes", "their mean diffusivity in mm²/s", "per cent of the conductivity at 300 K", "their mean participation ratio at Γ", "per cent of the infrared intensity at Γ, by the Born charges of every cell"], "by_wavenumber_per_cm": {"0 to 50": [0.7, 1.754, 3.9, 0.14, 0.1], "50 to 100": [4.0, 0.745, 9.1, 0.27, 0.7], "100 to 150": [7.0, 0.582, 12.2, 0.31, 1.4], "150 to 200": [8.6, 0.518, 13.0, 0.37, 3.0], "200 to 250": [8.7, 0.481, 11.9, 0.43, 5.7], "250 to 300": [8.7, 0.445, 10.5, 0.45, 9.1], "300 to 350": [8.4, 0.392, 8.4, 0.48, 11.0], "350 to 400": [8.2, 0.367, 7.2, 0.46, 13.5], "400 to 450": [7.8, 0.352, 6.1, 0.43, 14.2], "450 to 500": [7.7, 0.322, 5.1, 0.41, 12.5], "500 to 550": [6.8, 0.296, 3.8, 0.38, 8.8], "550 to 600": [5.3, 0.292, 2.7, 0.33, 5.9], "600 to 650": [4.3, 0.291, 1.9, 0.32, 4.0], "650 to 700": [4.1, 0.298, 1.7, 0.3, 2.8], "700 to 750": [3.9, 0.284, 1.4, 0.26, 2.3], "750 to 800": [3.2, 0.219, 0.8, 0.17, 2.2], "800 to 850": [1.8, 0.243, 0.4, 0.12, 1.8], "850 to 900": [0.7, 0.12, 0.1, 0.05, 1.0], "900 to 950": [0.1, 0.054, 0.0, 0.04, 0.2]}}, "dielectric_response": {"method": "Perturbation theory in r²SCAN+rVV10 by our DFT code, on a shifted 2×2×2 mesh, with the ions' part from the harmonic modes at Γ. One soft mode can dominate that part in a cell, so these are medians over every cell.", "known_error": "These weren't themselves checked against measurements. In 356 oxide cells both constants were a median 2% above those of a method in VASP, whose static constant erred by about 25% against measured oxides. That one was 1.6 to 1.8 times too high for five of nine films with much La or Zr, and only 0.4 to 0.6 of the four highest measured constants, those of Nb₂O₅, SrTa₂O₆, LaLuO₃ and a bismuth borate.", "electronic_dielectric_constant": 4.31, "static_dielectric_constant": 19.9, "mean_born_charges_e": {"Al": 3.02, "O": -2.41, "Sc": 3.81, "Zr": 5.01}}, "run_times": ["r²SCAN+rVV10 relaxation, perturbation theory with a field and Allen–Feldman sums in our DFT code, 6 runs (97 atoms): 338 to 566 s each on 16 vCPUs (AMD EPYC)."]}